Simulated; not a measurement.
{"formula": "NaTl2InCl6", "space_group": "P2_1/c", "property": "electric field gradients and quadrupole couplings", "method": {"name": "r²SCAN+rVV10", "program": "dft", "known_error": "In our tests on 74 crystals, 83 quadrupole couplings of various elements lay typically 10% from the measured ones, and within 25% four times in five, though small ones can be far off."}, "notes": ["The gradients are for atoms at rest. Vzz is the tensor's principal value of largest size. A coupling is the size of eQVzz/h, for the isotope's tabulated quadrupole moment Q (Stone, IAEA, INDC(NDS)-0833, 2021). A site's number counts its element's sites in the structure's order.", "Spin–orbit coupling is left out, which can move the gradients at and beside Tl and In. In our tests it moved some heavy elements' by next to nothing, and Bi's in Bi₂Se₃ by over half.", "We haven't compared a gradient at Tl with measurement, so the known error doesn't cover it.", "The remaining notes are on the crystal's structure and ground state.", "Without spin–orbit coupling, the gap in r²SCAN+rVV10 of a halide of Tl or Pb is typically about 10% too narrow."], "caution": "Some of these results are doubtful; see the notes after them.", "structure": {"cell": {"a": 7.095, "b": 7.329, "c": 12.453, "beta": 124.29}, "sites": [["Na", "2a", 0, 0, 0], ["Tl", "4e", 0.2335, 0.0609, 0.75], ["In", "2d", 0.5, 0, 0.5], ["Cl", "4e", 0.1743, 0.1908, 0.4651], ["Cl", "4e", 0.2788, 0.7126, 0.4678], ["Cl", "4e", 0.3301, 0.0058, 0.2595]], "relaxed_in": "r²SCAN+rVV10", "starting_structure": "a calculated one from the Open Quantum Materials Database"}, "values": {"sites": {"Na": {"Vzz_1e21_V_per_m2": -0.11, "asymmetry": 0.12, "isotope": "23Na", "quadrupole_coupling_size_MHz": 0.275, "highest_NQR_line_MHz": 0.138}, "Tl": {"Vzz_1e21_V_per_m2": -3.54, "asymmetry": 0.93}, "In": {"Vzz_1e21_V_per_m2": -0.4, "asymmetry": 0.84, "isotope": "115In", "quadrupole_coupling_size_MHz": 7.42, "highest_NQR_line_MHz": 1.16}, "Cl1": {"Vzz_1e21_V_per_m2": 10.4, "asymmetry": 0.06, "Vzz_axis": "towards a neighbouring In", "isotope": "35Cl", "quadrupole_coupling_size_MHz": 20.5, "highest_NQR_line_MHz": 10.2}, "Cl2": {"Vzz_1e21_V_per_m2": 10.8, "asymmetry": 0.11, "Vzz_axis": "towards a neighbouring In", "isotope": "35Cl", "quadrupole_coupling_size_MHz": 21.3, "highest_NQR_line_MHz": 10.7}, "Cl3": {"Vzz_1e21_V_per_m2": 10.3, "asymmetry": 0.17, "Vzz_axis": "towards a neighbouring In", "isotope": "35Cl", "quadrupole_coupling_size_MHz": 20.3, "highest_NQR_line_MHz": 10.2}}}, "ground_state": {"method": "r²SCAN+rVV10", "program": "dft", "energy_above_hull_meV_per_atom": 0, "magnetic_order": "none"}, "notes_on_the_results": {"notes": ["By Löwdin's projections, Cl1's p orbital along the axis of Vzz holds 1.72 electrons, and the two across it 1.88 each on average; Cl2's p orbital along the axis of Vzz holds 1.71 electrons, and the two across it 1.89 each on average; Cl3's p orbital along the axis of Vzz holds 1.72 electrons, and the two across it 1.88 each on average. These counts move charge from anions to cations, so they compare only between sites with like neighbours, and to about 0.03 electron. In our tests an imbalance of under 0.2 electron followed the gradient poorly.", "Where the asymmetry is near 1, Vzz's sign and axis say little."]}, "run_times": {"this_property": ["r²SCAN+rVV10 single point with electric field gradients (20 atoms, 72 k-points): 11 s on 16 vCPUs (Intel Xeon).", "r²SCAN+rVV10 single point (20 atoms, 72 k-points): 23 s on 16 vCPUs (Intel Xeon).", "Together these used 9.1 vCPU-minutes."]}}